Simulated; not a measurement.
{"formula": "Li3Y3PaS8", "space_group": "R-3m", "property": "relaxed structure and formation energy", "method": {"name": "r²SCAN", "program": "dft", "known_error": "On compounds of Pa to Cm in our tests, with or without rVV10, it missed over 50 measured formation enthalpies by 0.07 to 0.08 eV per atom and 147 volumes by 2.2% on average. Its competing phases and elements may have used any of our builds. Put on one zero, their energies agreed within 0.13 meV per atom in nine of ten, but about one magnetic run in fifty ended in another state."}, "notes": ["A learned potential took the relaxation's first steps, and DFT finished it. No distortion of lower symmetry was looked for, except any that an order of spins or orbitals brings, so the crystal may be unstable against one.", "The values with spin–orbit coupling rest on a further run, with no atom moved and the spins started along c. All the others leave it out. With Pa to Cm we haven't tested the coupling's effect on the formation energy against measurement, and it can differ much between functionals and between programs.", "The hull is built from a list of measured and predicted phases of these elements, in the same method. Most of those were relaxed by a learned potential and then loosely by DFT, which in a few left the potential's cell as it was.", "In our tests the cohesive energies of 22 transition metals missed by 0.4 eV per atom on average, and a compound carries its elements' errors in proportion.", "In our tests the cohesive energies of Th to Cm missed by up to 1 eV per atom.", "A label such as S1 counts that element's sites, in the structure's order.", "The formation energy is relative to bcc Li, hcp Y (ferromagnetic in r²SCAN, unlike the real metal; the moments lower that metal by about 40 meV per Y atom), tetragonal Pa and orthorhombic S₈.", "Our list of phases has no other structure of this formula, so none was compared.", "Few compounds of Pa have been made, so a missing competing phase is likelier than usual.", "A partly filled 5f shell has several states in r²SCAN, and a calculation can end in one that is up to 0.1 eV per atom above the lowest, with another gap and another ranking of the magnetic orders.", "The moments on protactinium are the spins alone, without the orbital moment, which opposes the spin and is usually as large or larger. The real moments on protactinium, and their order, may be quite different, or they may vanish.", "Protactinium has no stable isotope, so this crystal is radioactive.", "Its two gaps alone don't show whether spin–orbit coupling has inverted the bands.", "With spin–orbit coupling a gap in r²SCAN is usually too narrow, unless the bands are inverted, so it needn't be nearer the real one than the gap without.", "r²SCAN can choose the wrong magnetic order, or give one to a crystal that really has none."], "caution": "Some of these results are doubtful; see the notes after them.", "structure": {"cell": {"a": 7.916, "c": 18.486}, "sites": [["Li", "9d", 0.5, 0, 0.5], ["Y", "9e", 0.5, 0, 0], ["Pa", "3a", 0, 0, 0], ["S", "6c", 0, 0, 0.2508], ["S", "18h", 0.1651, 0.8349, 0.0816]], "relaxed_in": "r²SCAN", "before_relaxation": {"source": "a calculated one from the Alexandria database", "space_group": "R-3m", "cell": {"a": 7.901, "c": 18.512}, "sites": [["Li", "9d", 0.5, 0, 0.5], ["Y", "9e", 0.5, 0, 0], ["Pa", "3a", 0, 0, 0], ["S", "6c", 0, 0, 0.2499], ["S", "18h", 0.1635, 0.8365, 0.0818]]}}, "values": {"formation_energy_eV_per_atom": -2.052, "energy_above_hull_meV_per_atom": 30, "cohesive_energy_eV_per_atom": 5.19, "band_gap_eV": 0.27, "gap_is_direct": false, "least_direct_gap_eV": 0.29, "density_g_per_cm3": 3.85, "volume_Å3_per_atom": 22.29, "magnetic_order": "ferromagnetic", "kind_of_order_is_decided_in_this_method": false, "net_moment_μB_per_formula_unit": 1.0, "formation_energy_with_spin_orbit_eV_per_atom": -2.052, "band_gap_with_spin_orbit_eV": 0.14, "dimensions_of_bonding": 3, "is_polar": false, "nearest_neighbours_Å": {"Pa–S": 2.72, "Y–S": 2.75, "Li–S": 2.76}, "neighbours": {"Li": "6 S (2 at 2.76 and 4 at 2.77 Å) [LiS₆ octahedron]", "Y": "6 S at 2.75 Å [YS₆ octahedron, angles 87 to 93°]", "Pa": "6 S at 2.72 Å [PaS₆ octahedron]", "S1": "3 Y at 2.75 Å and 3 Li at 2.76 Å", "S2": "1 Pa at 2.72 Å, 2 Y at 2.75 Å and 2 Li at 2.77 Å"}, "shortest_distances_of_other_pairs_Å": {"Li–Y": 3.84, "Li–Pa": 3.84, "Li–Li": 3.96, "Y–Y": 3.96, "Y–Pa": 3.96}, "lowest_mixture_of_other_formulas": [{"formula": "LiYS2", "space_group": "R-3m", "share_of_atoms": 0.773, "formation_energy_eV_per_atom": -2.123, "structure_is_from": "the Materials Project"}, {"formula": "LiPa8S17", "space_group": "C2/m", "share_of_atoms": 0.178, "formation_energy_eV_per_atom": -1.899, "structure_is_by_analogy": true}, {"formula": "Pa7S12", "space_group": "P-6", "share_of_atoms": 0.033, "formation_energy_eV_per_atom": -1.924, "structure_is_by_analogy": true}, {"formula": "Y2S3", "space_group": "Ia-3", "share_of_atoms": 0.017, "formation_energy_eV_per_atom": -2.408, "structure_is_by_analogy": true}], "energy_above_that_mixture_meV_per_atom": 30}, "notes_on_the_results": {"notes": ["Another state ties with parallel spins, which are shown by convention.", "Through its 6 S, Li shares edges with 4 Li, 4 Y and 2 Pa, and corners with 6 Y. Through its 6 S, Y shares edges with 4 Li, 4 Y and 2 Pa, and corners with 6 Li. Through its 6 S, Pa shares edges with 6 Li and 6 Y.", "The Y₂S₃ in the mixture lies 9 meV per atom below a measured form, which is in space group P2_1/m (COD 4030479).", "The magnetic order is undecided, since the lowest states are too close to rank with confidence. The spins lie 7.7 Å or more apart and hardly couple, so they would be paramagnetic at all but the lowest temperatures.", "The gap depends on the order: in r²SCAN and on the same k-points, another state, with opposed spins and no net moment, has a gap that is 0.07 eV wider.", "The band gap is indirect, from the zone-boundary point k = (0, 0, 1.5) to Γ. Both edges of the gap belong to the majority spin. The least direct gap within one spin lies at Γ. r²SCAN puts the filled 5f levels of protactinium too high and the empty ones too low, so the real gap may be much wider than r²SCAN's. Here k is in the reciprocal axes of the conventional cell."]}, "run_times": {"relaxation_and_ground_state": ["The learned potential PET-MAD, first guess at the structure, which DFT may not use (15 atoms): 14 s on 4 vCPUs (AMD EPYC).", "r²SCAN single point, 3 runs (15 atoms): from 12 s (4×4×4 k-mesh, light settings) to 18 s (4×4×4 k-mesh, spin-polarised, light settings) on 4 vCPUs (Intel Xeon), summing to 44 s.", "r²SCAN single point, 6 runs (spin-polarised): from 10 s (15 atoms, 128 k-points) to 30 s (30 atoms, 64 k-points) on 16 vCPUs (Intel Xeon), summing to 2.1 min.", "r²SCAN relaxation (15 atoms, 5×5×5 k-mesh, spin-polarised, 5 steps): 14 s on 16 vCPUs (Intel Xeon).", "r²SCAN single point with band energies, 3 runs (15 atoms, spin-polarised): from 14 s (50 k-points, bands at 14 k-points) to 18 s (128 k-points, bands at 61 k-points) on 16 vCPUs (Intel Xeon), summing to 47 s.", "r²SCAN+SOC single point with band energies, 2 runs (15 atoms, 50 k-points): 22 s (with a search for the band edges over many further k-points) and 33 s (bands at 14 k-points) on 16 vCPUs (Intel Xeon).", "Together these used 68 vCPU-minutes."]}}